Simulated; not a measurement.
{"formula": "K2AgIn3Se6", "space_group": "C2/c", "property": "an insulator's quasiparticle gap, with spin–orbit coupling", "method": {"name": "G₀W₀ with spin–orbit coupling, starting from the crystal as relaxed in r²SCAN+rVV10", "program": "dft", "run_in": "G₀W₀ with spin–orbit coupling", "as_run": ["G₀W₀ from r²SCAN, by the DFT code, on the structure that r²SCAN+rVV10 relaxed in the DFT code, with the screening's full dependence on frequency and without phonons. Each band edge is then moved as spin–orbit coupling moves it in r²SCAN."], "by_quantity": ["band gap, least direct gap: G₀W₀ from r²SCAN, plus r²SCAN's shift by spin–orbit coupling"], "in_general": "One step of many-body perturbation theory corrects the band edges, usually r²SCAN's. With elements beyond Ni, each then moves as spin–orbit coupling moves it in r²SCAN. Excitons and phonons are left out. On 23 heavy-atom crystals it missed measured gaps by 0.2 eV on average and 0.9 at worst, mostly too wide. Beyond those, CsF's was 0.8 too narrow. Those tests extrapolated the basis, where this calculation takes the DFT code's correction for it, and their errors needn't hold where compact d or f levels form a band edge. The DFT code calculates the quasiparticle levels, and r²SCAN's with and without the coupling. Our own scripts extrapolate the first in k-points, apply the DFT code's correction for the incomplete basis, interpolate them onto the crystal's denser bands, and add the coupling's effect.", "caveats": ["No parameter was fitted to measurement, but r²SCAN is G₀W₀'s usual start here because it came nearest to measured gaps in tests, which may have included this crystal."]}, "notes": ["G₀W₀ from r²SCAN, by the DFT code, on the structure that r²SCAN+rVV10 relaxed in the DFT code, with the screening's full dependence on frequency and without phonons. Each band edge is then moved as spin–orbit coupling moves it in r²SCAN."], "caution": "Some of these results are doubtful; see the notes after them.", "values": {"band_gap_by_G₀W₀_plus_r²SCAN's_shift_by_spin–orbit_coupling_in_eV": 2.54, "least_direct_gap_by_G₀W₀_plus_r²SCAN's_shift_by_spin–orbit_coupling_in_eV": 2.54, "excess_of_the_least_direct_gap_over_the_band_gap_by_G₀W₀_plus_r²SCAN's_shift_by_spin–orbit_coupling_in_eV": 0}, "structure": {"cell": {"a": 11.674, "b": 11.668, "c": 21.268, "beta": 98.1}, "sites": [["K", "8f", 0.07, 0.1775, 0.0837], ["K", "8f", 0.1545, 0.4504, 0.4163], ["Ag", "4e", 0, 0.0628, 0.25], ["Ag", "4e", 0, 0.5667, 0.25], ["In", "8f", 0.0355, 0.1845, 0.8901], ["In", "8f", 0.2132, 0.4364, 0.6107], ["In", "8f", 0.247, 0.186, 0.75], ["Se", "8f", 0.046, 0.3345, 0.5375], ["Se", "8f", 0.0995, 0.4258, 0.1743], ["Se", "8f", 0.118, 0.0531, 0.6736], ["Se", "8f", 0.1396, 0.2018, 0.3262], ["Se", "8f", 0.1565, 0.0363, 0.9628], ["Se", "8f", 0.1563, 0.317, 0.8267]], "relaxed_in": "r²SCAN+rVV10", "starting_structure": "a calculated one from the Materials Project"}, "notes_on_the_results": {"notes": ["Band gap in G₀W₀, with spin–orbit coupling: 2.54 eV, direct, at Γ. Without the coupling the band gap is 2.62 eV. The steps and the error that follow are of that gap.", "In r²SCAN without rVV10, G₀W₀'s two edge states lie 1.61 eV apart. With bare exact exchange in place of r²SCAN's exchange and correlation they would lie 7.8 eV apart, so screening takes back 5.2 eV. The quasiparticles' weights Z are 0.76 at the top and 0.80 at the bottom.", "Convergence: 4 k-points, with the screening and the empty bands cut off at 100 eV, give an unconverged 2.36 eV between the final edge states. Extrapolating the mesh, from 2 and 4 points, changes that by +0.09 eV. The DFT code's own correction for the incomplete basis, taken from two further runs on that finer mesh, one without it and one with it and with the program's own choice of bands and screening cutoff, changes those states' separation by +0.17 eV. The numerical error is about ±0.26 eV, mostly from the basis. That error's share from the basis isn't measured for this crystal, but is taken as 40% of the correction, and at least 0.25 eV.", "The compact d levels of Ag converge very slowly with the basis in GW, so where they form a band edge, the gap rests on the DFT code's correction for that basis, and may be off by a few tenths of an eV."], "on_the_method": {"caveats": ["The compact d levels of Ag converge very slowly with the basis in GW, so where they form a band edge, the gap rests on the DFT code's correction for that basis, and may be off by a few tenths of an eV.", "The numerical error is about ±0.26 eV, mostly from the basis. That error's share from the basis isn't measured for this crystal, but is taken as 40% of the correction, and at least 0.25 eV."], "uncertainty_of_the_calculation": {"band gap": "0.26 eV"}}}, "run_times": {"this_calculation": ["G₀W₀@r²SCAN quasiparticle energies with their ground state, 2 runs (48 atoms, 3,600 bands, 100 eV screening cutoff): 2.3 min (4 k-points) and 3.9 min (2 k-points) on 60 vCPUs (Intel Xeon).", "G₀W₀@r²SCAN quasiparticle energies without the basis correction, with their ground state (48 atoms, 4 k-points, 3,600 bands, 100 eV screening cutoff): 5.3 min on 60 vCPUs (Intel Xeon).", "G₀W₀@r²SCAN quasiparticle energies with the basis correction, with their ground state (48 atoms, 4 k-points, 2,075 bands, 101 eV screening cutoff): 79 s on 60 vCPUs (Intel Xeon).", "r²SCAN single point, 2 runs (48 atoms): 12 s (9 k-points) and 53 s (36 k-points) on 16 vCPUs.", "r²SCAN single point with band energies, 2 runs (48 atoms, 9 k-points): 17 s (bands at 5 k-points) and 55 s (bands at 40 k-points) on 16 vCPUs.", "r²SCAN+SOC single point with band energies (48 atoms, 9 k-points, with a search for the band edges over many further k-points): 7.8 min on 16 vCPUs (Intel Xeon).", "Together these used 15 vCPU-hours."]}}